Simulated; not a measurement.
{"formula": "Sr3Ga2Ge3", "space_group": "Cmcm", "property": "band gap", "method": {"name": "HSE06, without phonons or spin–orbit coupling", "program": "dft", "known_error": "In our tests HSE06 closed several narrow gaps, of up to 0.3 eV, and an optical one of 0.75 eV. A zero can also be false where the real crystal has a lower symmetry."}, "structure": {"cell": {"a": 4.492, "b": 12.024, "c": 15.053}, "sites": [["Sr", "4c", 0, 0.1573, 0.25], ["Sr", "8f", 0, 0.4314, 0.107], ["Ga", "8f", 0, 0.2619, 0.5977], ["Ge", "4c", 0, 0.8559, 0.25], ["Ge", "8f", 0, 0.1428, 0.0471]], "relaxed_in": "r²SCAN", "starting_structure": "a calculated one from the Alexandria database"}, "values": {"band_gap_eV": 0.0}, "ground_state": {"method": "r²SCAN", "program": "dft", "energy_above_hull_meV_per_atom": 84, "band_gap_eV": 0.0, "magnetic_order": "none"}, "notes_on_the_results": {"notes": ["The valence and conduction bands overlap, by at least 0.40 eV."]}, "run_times": {"this_property": ["HSE06 single point with band energies (16 atoms, 54 k-points, bands at 11 k-points): 37 s on 32 vCPUs (Intel Xeon)."]}}